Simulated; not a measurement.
{"formula": "EuRuB4", "space_group": "Pbam", "property": "magnetic ground state among collinear orders", "method": {"name": "r²SCAN", "program": "dft", "known_error": "On compounds whose moments are Eu's in our tests, it told rightly whether a magnet has a net moment or is an antiferromagnet in 40 of 65, gave a net moment to 25 of the 51 antiferromagnets, and gave moments to all 6 that have no magnetic order. Its competing phases and elements may have used one too. Put on one zero, their energies agreed within 0.13 meV per atom in nine of ten, but about one magnetic run in fifty ended in another state."}, "notes": ["The moments are spins alone, and a site's is that within a sphere whose radius is about 0.4 of its atom's shortest bond.", "The polarisation is averaged over about 0.1 eV.", "Eu's filled 4f levels lie too high, and can add states of one spin at the Fermi level, so the polarisation may be far too large.", "r²SCAN puts Eu's filled 4f levels too high, which narrows the gap of a compound of divalent Eu or closes it, and its volume can be 5% too small. It also binds trivalent Eu too weakly, by about 0.6 eV for each Eu atom beyond its usual error, in our test against measurement.", "r²SCAN can choose the wrong magnetic order in a metal."], "caution": "Some of these results are doubtful; see the notes after them.", "structure": {"cell": {"a": 6.016, "b": 11.653, "c": 3.578}, "sites": [["Eu", "4g", 0.1272, 0.1504, 0], ["Ru", "4g", 0.1356, 0.4108, 0], ["B", "4h", 0.0247, 0.6899, 0.5], ["B", "4h", 0.1115, 0.5461, 0.5], ["B", "4h", 0.1387, 0.9688, 0.5], ["B", "4h", 0.2165, 0.8159, 0.5]], "relaxed_in": "r²SCAN", "starting_structure": "a calculated one from the Materials Project"}, "values": {"magnetic_order": "ferromagnetic", "kind_of_order_is_decided_in_this_method": true, "net_moment_μB_per_formula_unit": 6.25, "magnetisation_T": 1.16, "site_moments_μB": {"Eu": 6.38, "Ru": -0.2}, "spin_polarisation_at_fermi_level_percent": 62, "list_of_orders": [{"order": "parallel spins", "energy_meV_per_magnetic_atom": 0}, {"order": "spins opposed in half of the Eu–Eu pairs at 3.58 Å, none at 3.80 Å and none at 3.82 Å", "energy_meV_per_magnetic_atom": 6.5}, {"order": "spins opposed in all of the Eu–Eu pairs at 3.58 Å, all at 3.80 Å and all at 3.82 Å", "energy_meV_per_magnetic_atom": 14.0}, {"order": "spins opposed in all of the Eu–Eu pairs at 3.58 Å, none at 3.80 Å and none at 3.82 Å", "energy_meV_per_magnetic_atom": 18.2}]}, "ground_state": {"method": "r²SCAN", "program": "dft", "energy_above_hull_meV_per_atom": 33}, "notes_on_the_results": {"notes": ["By their coarse meshes of k-points, the list's energies can be several meV off.", "Its Eu has a moment of about 6 μB, which marks it as trivalent, or nearly so. The real trivalent ion has no moment in its ground state, since its orbital moment, which is left out here, cancels its spin. r²SCAN also puts its one empty majority-spin 4f level at or just above the Fermi level, which closes any real gap or makes it far too narrow.", "This is the lowest state found from 13 collinear starts. The list's distances and energies, per Eu, are from rougher runs with fewer k-points, on the structure relaxed from parallel spins. With the two compared states relaxed and with the full k-points, the best other state of short period lies 13.4 meV per Eu higher. An order that turns over less often, as with two layers up and two down, lies closer to parallel spins, at +6.2 meV per Eu with the full k-points, but isn't counted as the best other state. The list leaves out further states, from +22 up."]}}